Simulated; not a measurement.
{"formula": "Sn2O3", "space_group": "R-3", "property": "quasiparticle band gap", "method": {"name": "G₀W₀ from r²SCAN, without phonons or spin–orbit coupling, but for the values that name the coupling", "program": "dft", "known_error": "In our tests on 25 oxides such as SnO₂, CaO and LaAlO₃, G₀W₀ from r²SCAN missed 12 measured band gaps by 0.4 eV on average, either way, and lay 0.3 above 13 edges of absorption."}, "notes": ["For the gap with spin–orbit coupling, each band edge is moved as the coupling moves it in r²SCAN.", "Excitons absorb light below this gap: by some tens of meV in a covalent semiconductor, by up to several tenths of an eV in an oxide, and by 1 to 4 eV where molecular ions or separate groups, such as NO₂⁻ or VO₄³⁻, hold them.", "The DFT code gives the quasiparticle levels, and our own scripts extrapolate them in plane waves and k-points and interpolate them onto a denser mesh of k-points.", "Coordinates of k are in the reciprocal axes of the conventional cell."], "caution": "Some of these results are doubtful; see the notes after them.", "structure": {"cell": {"a": 5.314, "c": 20.602}, "sites": [["Sn", "6c", 0, 0, 0.1072], ["Sn", "6c", 0, 0, 0.3331], ["O", "18f", 0.0009, 0.3472, 0.0541]], "relaxed_in": "r²SCAN+rVV10", "starting_structure": "a calculated one from the Open Quantum Materials Database"}, "values": {"band_gap_eV": 4.01, "gap_type": "indirect", "valence_top_at": "Γ", "conduction_bottom_at": "near k = (0.21, 0, 1.44)", "least_direct_gap_eV": 4.27, "least_direct_gap_at": "Γ", "numerical_error_eV": 0.1, "quasiparticle_weight_at_valence_top": 0.79, "quasiparticle_weight_at_conduction_bottom": 0.81, "gap_between_the_same_states_in_r²SCAN_eV": 2.77, "gap_between_the_same_states_with_bare_exchange_eV": 8.4, "band_gap_with_spin_orbit_eV": 3.99, "least_direct_gap_with_spin_orbit_eV": 4.25}, "ground_state": {"method": "r²SCAN+rVV10", "program": "dft", "energy_above_hull_meV_per_atom": 85, "band_gap_eV": 2.65, "band_gap_with_spin_orbit_eV": 2.64, "magnetic_order": "none"}, "notes_on_the_results": {"notes": ["G₀W₀ starts from r²SCAN without rVV10, whose gap on this structure is 2.73 eV.", "In r²SCAN+rVV10 the conduction-band bottom is at a point near k = (0.33, 0.27, 0.36), where G₀W₀'s band is too near its own bottom to tell which is lower.", "On 32 k-points, with the screening and the empty bands cut off at 100 eV, G₀W₀'s gap is an unconverged 3.92 eV. Extrapolating the mesh, from 16 and 32 points, changes that by −0.03 eV. Extrapolating the basis, by runs with harder PAW files and cutoffs of up to 260 eV on a coarser mesh, and by a remainder that is fitted to higher cutoffs in small cells, changes it by +0.12 eV. An edge lies between the mesh's points, where the correction is interpolated. The numerical error is about ±0.10 eV, mostly from interpolating between the mesh's k-points.", "Spin–orbit coupling changes r²SCAN's gap by under 0.02 eV.", "The remaining notes are on the crystal's structure and ground state.", "Only estimates put some other structures of this formula higher, so one may still be lower. They rest partly on a stored DFT result in the DFT code's r²SCAN, shifted by a fit to the scale of the DFT code's r²SCAN+rVV10, and partly on a structure that a learned potential relaxed, and DFT didn't."]}, "run_times": {"this_property": ["G₀W₀@r²SCAN quasiparticle energies with their ground state, 5 runs (10 atoms): from 9 s (4 k-points, 427 bands, 100 eV screening cutoff) to 25 s (32 k-points, 427 bands, 100 eV screening cutoff) on 4 vCPUs (Intel Xeon), summing to 90 s.", "G₀W₀@r²SCAN quasiparticle energies with their ground state (10 atoms, 4 k-points, 1,661 bands, 260 eV screening cutoff): 20 s on 16 vCPUs (Intel Xeon).", "r²SCAN+rVV10 single point with band energies (10 atoms, 81 k-points, bands at 2 k-points): 5 s on 4 vCPUs (Intel Xeon 6975P-C).", "r²SCAN single point, 2 runs (10 atoms): 5 s (81 k-points) and 8 s (245 k-points) on 4 vCPUs (Intel Xeon).", "r²SCAN single point with band energies, 4 runs (10 atoms, 81 k-points): from 3 s (bands at 1 k-point) to 9 s (bands at 69 k-points) on 4 vCPUs (AMD EPYC), summing to 26 s.", "r²SCAN+SOC single point with band energies (10 atoms, 81 k-points, with a search for the band edges over many further k-points): 3 s on one H100 GPU.", "r²SCAN+rVV10 single point with band energies (10 atoms, 81 k-points, bands at 2 k-points): 7 s on 4 vCPUs (Intel Xeon Platinum 8488C).", "Together these used 15 vCPU-minutes and 3 s of an H100."]}}